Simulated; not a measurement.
{"formula": "TiSe3", "space_group": "P2_1/m", "property": "phonon spectrum", "method": {"name": "harmonic phonons by finite displacements in r²SCAN+rVV10", "program": "The DFT code for the forces and phonopy 4.13 for the interpolation, with our own scripts for the force constants and sums", "known_error": "In our tests of r²SCAN on insulators without moments, the highest optical frequency at Γ, without any longitudinal shift, was typically 1.3% from the measured one (91 crystals) and the entropy at 298 K 1.2% (62), with nine in ten within about 6 and 4%, but one soft polar mode was 30% too low."}, "notes": ["The force constants are from frozen waves at 8 distinct wavevectors, on a superlattice that is at least 7 Å across. The softest waves were calculated again with more k-points.", "The band gap in r²SCAN+rVV10 is too small for Born charges, so the LO–TO splitting is left out near Γ, and the top of each band of modes may be too low. So may the highest frequency, and any gap between the bands may be too wide or not be real.", "The sums over the modes are given whether or not the crystal survives to each temperature, and leave out anharmonicity and thermal expansion.", "An instability between the calculated wavevectors could be missed, as could a weak one to a uniform strain.", "The Debye temperature is that of a Debye spectrum with the same mean frequency, and can lie far from the usual one, which rests on the sound waves.", "The dispersion's lines are in the reciprocal axes of the conventional cell, and run from Γ up to the wave that doubles the primitive cell. A point with * is interpolated, which is least sure for the lowest branches, and can make a real mode imaginary. On a superlattice under 10 Å across, a low mode with * can be off by half or more, as one was in our test of HfVGe. Without the LO–TO splitting, its longitudinal modes may be too low at ζ = 0, and any interpolated point is less sure.", "Wavevectors q are in the reciprocal axes of the conventional cell."], "caution": "Some of these results are doubtful; see the notes after them.", "values": {"has_imaginary_modes": false, "highest_frequency_cm-1": 344, "optical_frequencies_at_gamma_cm-1": [43, 48, 50, 60, 70, 77, 114, 115, 125, 128, 172, 179, 181, 223, 225, 233, 255, 263, 276, 333, 336], "frequencies_at_zone_boundary_cm-1": {"q = (0, 0, 1/2)": [14, 23, 39, 42, 47, 50, 60, 70, 71, 103, 115, 126, 127, 172, 181, 182, 222, 225, 233, 255, 263, 273, 328, 344], "q = (0, 1/2, 0)": [44, 44, 106, 106, 114, 114, 117, 117, 124, 124, 144, 144, 170, 170, 184, 184, 224, 224, 248, 248, 263, 263, 321, 321], "q = (0, 1/2, 1/2)": [44, 44, 111, 111, 114, 114, 116, 116, 119, 119, 144, 144, 170, 170, 184, 184, 224, 224, 247, 247, 263, 263, 322, 322], "q = (1/2, 0, 0)": [51, 54, 61, 68, 70, 71, 81, 89, 107, 108, 126, 126, 134, 137, 186, 188, 225, 225, 250, 253, 286, 288, 339, 343], "q = (1/2, 0, 1/2)": [52, 55, 63, 66, 66, 71, 85, 86, 106, 110, 126, 126, 135, 137, 187, 187, 224, 225, 250, 253, 285, 289, 339, 344], "q = (1/2, 1/2, 0)": [92, 92, 107, 107, 119, 119, 121, 121, 128, 128, 154, 154, 170, 170, 185, 185, 229, 229, 246, 246, 282, 282, 334, 334], "q = (1/2, 1/2, 1/2)": [92, 92, 107, 107, 118, 118, 122, 122, 128, 128, 153, 153, 171, 171, 185, 185, 230, 230, 246, 246, 282, 282, 333, 333]}, "dispersion_cm-1": {"(ζ, 0, 0)": {"ζ = 0": [0, 0, 0, 43, 48, 49, 60, 70, 77, 114, 115, 125, 128, 172, 179, 181, 223, 225, 233, 255, 263, 276, 333, 336], "ζ = 1/8*": [15, 17, 33, 46, 53, 59, 63, 74, 76, 112, 117, 125, 128, 167, 181, 183, 223, 225, 235, 255, 267, 279, 334, 337], "ζ = 1/4*": [30, 34, 51, 60, 61, 70, 74, 77, 85, 110, 120, 125, 127, 158, 184, 185, 224, 225, 241, 255, 274, 284, 336, 339], "ζ = 3/8*": [43, 51, 55, 66, 71, 74, 76, 86, 99, 109, 125, 125, 127, 147, 185, 187, 225, 225, 247, 254, 282, 288, 338, 342], "ζ = 1/2": [51, 54, 61, 68, 70, 71, 81, 89, 107, 108, 126, 126, 134, 137, 186, 188, 225, 225, 250, 253, 286, 288, 339, 343]}, "(0, ζ, 0)": {"ζ = 0": [0, 0, 0, 43, 48, 49, 60, 70, 77, 114, 115, 125, 128, 172, 179, 181, 223, 225, 233, 255, 263, 276, 333, 336], "ζ = 1/8*": [20, 25, 46, 51, 57, 63, 73, 85, 94, 108, 118, 134, 135, 170, 177, 179, 231, 231, 232, 251, 265, 278, 326, 329], "ζ = 1/4*": [46, 46, 58, 63, 69, 100, 101, 110, 115, 116, 128, 148, 149, 164, 177, 178, 226, 241, 241, 241, 272, 286, 313, 315], "ζ = 3/8*": [44, 46, 91, 93, 95, 100, 116, 117, 123, 137, 137, 153, 160, 166, 180, 183, 223, 230, 244, 246, 267, 278, 315, 317], "ζ = 1/2": [44, 44, 106, 106, 114, 114, 117, 117, 124, 124, 144, 144, 170, 170, 184, 184, 224, 224, 248, 248, 263, 263, 321, 321]}, "(0, 0, ζ)": {"ζ = 0": [0, 0, 0, 43, 48, 49, 60, 70, 77, 114, 115, 125, 128, 172, 179, 181, 223, 225, 233, 255, 263, 276, 333, 336], "ζ = 1/8*": [5, 8, 14, 43, 48, 50, 60, 70, 76, 113, 114, 125, 128, 172, 180, 181, 223, 225, 233, 255, 263, 276, 331, 338], "ζ = 1/4*": [10, 16, 26, 43, 48, 50, 60, 70, 74, 109, 114, 126, 127, 172, 181, 181, 223, 225, 233, 255, 263, 275, 329, 341], "ζ = 3/8*": [13, 21, 36, 43, 47, 50, 60, 70, 72, 105, 115, 126, 127, 172, 181, 182, 223, 225, 233, 255, 263, 274, 328, 343], "ζ = 1/2": [14, 23, 39, 42, 47, 50, 60, 70, 71, 103, 115, 126, 127, 172, 181, 182, 222, 225, 233, 255, 263, 273, 328, 344]}}, "density_of_states": {"bin_width_cm-1": 20, "percent_of_modes": [0, 1, 6, 8, 10, 11, 11, 5, 9, 4, 0, 9, 8, 4, 4, 2, 6, 0]}, "mean_frequency_cm-1": 167, "mean_frequency_by_element_cm-1": {"Ti": 234, "Se": 144}, "debye_temperature_of_the_mean_frequency_K": 320, "widest_gap_cm-1": 34, "branch_groups": [{"branches": 16, "range_cm-1": [0, 188], "kinetic_energy_percent": {"Se": 93}}, {"branches": 4, "range_cm-1": [222, 255], "kinetic_energy_percent": {"Ti": 76, "Se": 24}}, {"branches": 2, "range_cm-1": [262, 289], "kinetic_energy_percent": {"Ti": 57, "Se": 43}}, {"branches": 2, "range_cm-1": [311, 344], "kinetic_energy_percent": {"Se": 61, "Ti": 39}}], "zero_point_energy_meV_per_atom": 31.0, "vibrational_free_energy_meV_per_atom": {"50 K": 30, "100 K": 26, "200 K": 6, "298 K": -25, "600 K": -163, "1000 K": -406}, "vibrational_entropy_J_per_K_mol_atoms": {"50 K": 4.2, "100 K": 12.5, "200 K": 25.7, "298 K": 34.8, "600 K": 51.6, "1000 K": 64.2}, "isochoric_heat_capacity_J_per_K_mol_atoms": {"50 K": 7.9, "100 K": 15.9, "200 K": 21.7, "298 K": 23.4, "600 K": 24.5, "1000 K": 24.8}, "isochoric_specific_heat_at_298_K_J_per_g_K": 0.328, "mean_on_site_force_constant_N_per_m": {"Ti": 168, "Se": 124}, "rms_displacement_along_one_axis_at_298_K_Å": {"Ti": 0.089, "Se": 0.106}, "rms_displacement_along_one_axis_at_0_K_Å": {"Ti": 0.043, "Se": 0.044}, "rms_displacement_by_axis_at_298_K_Å": {"Ti": {"a": 0.102, "b": 0.075, "c": 0.089}, "Se": {"a": 0.098, "b": 0.107, "c": 0.111}}}, "structure": {"cell": {"a": 5.328, "b": 3.551, "c": 9.28, "beta": 97.81}, "sites": [["Ti", "2e", 0.2144, 0.25, 0.3443], ["Se", "2e", 0.0465, 0.25, 0.8203], ["Se", "2e", 0.6132, 0.25, 0.8277], ["Se", "2e", 0.7371, 0.25, 0.4504]], "relaxed_in": "r²SCAN+rVV10", "starting_structure": "a calculated one from the Alexandria database"}, "ground_state": {"method": "r²SCAN+rVV10", "program": "dft", "energy_above_hull_meV_per_atom": 11, "magnetic_order": "none"}, "notes_on_the_results": {"notes": ["With so small a gap the electrons are smeared by 0.15 eV, as a metal's are, which can put some of them across it.", "The zone's boundary is listed only where a wave doubles the cell. The softest mode there has 83% of its kinetic energy on Se and 17% on Ti, and moves the atoms mostly along a.", "The displacements are rough, since they rest on long waves that slide layers, chains or molecules past one another.", "The remaining notes are on the crystal's structure and ground state.", "In r²SCAN+rVV10, a gap as narrow as this crystal's is often half the real one, or less."]}, "run_times": {"this_property": ["r²SCAN+rVV10 single point, 74 runs: from 12 s (8 atoms, 576 k-points) to 2.6 min (16 atoms, 600 k-points) on 16 vCPUs (AMD EPYC), summing to 86 min.", "phonopy, phonon spectrum and thermal properties from given force constants (8 atoms): 1 s on 4 vCPUs (Intel Xeon).", "phonopy, phonon density of states from given force constants (8 atoms): 1 s on 4 vCPUs (Intel Xeon).", "phonopy, phonon dispersion from given force constants (8 atoms): 1 s on 4 vCPUs (Intel Xeon).", "Together these used 23 vCPU-hours."]}}